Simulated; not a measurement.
{"formula": "NbNi5Zn2", "space_group": "I4/mmm", "property": "relaxed structure and formation energy", "method": {"name": "r²SCAN", "program": "dft", "known_error": "On alloys and other crystals with few anions or none in our tests, it missed measured formation enthalpies by 0.05 eV per atom and volumes by 1.5% on average. Its competing phases and elements may have used any of our builds. Put on one zero, their energies agreed within 0.13 meV per atom in nine of ten, but about one magnetic run in fifty ended in another state."}, "notes": ["A learned potential took the relaxation's first steps, and DFT finished it. No distortion of lower symmetry was looked for, except any that an order of spins or orbitals brings, so the crystal may be unstable against one.", "The hull is built from a list of measured and predicted phases of these elements, in the same method. Most of those were relaxed by a learned potential and then loosely by DFT, which in a few left the potential's cell as it was.", "In our tests the cohesive energies of 22 transition metals missed by 0.4 eV per atom on average, and a compound carries its elements' errors in proportion.", "The states at the Fermi level are averaged over about 0.1 eV.", "A label such as Ni1 counts that element's sites, in the structure's order.", "The formation energy is relative to bcc Nb, ferromagnetic fcc Ni and hcp Zn.", "Our list of phases has no other structure of this formula, so none was compared."], "structure": {"cell": {"a": 3.67, "c": 14.041}, "sites": [["Nb", "2a", 0, 0, 0], ["Ni", "2b", 0, 0, 0.5], ["Ni", "8g", 0, 0.5, 0.1262], ["Zn", "4e", 0, 0, 0.2527]], "relaxed_in": "r²SCAN", "before_relaxation": {"source": "a calculated one from the Alexandria database", "space_group": "I4/mmm", "cell": {"a": 3.718, "c": 14.238}, "sites": [["Nb", "2a", 0, 0, 0], ["Ni", "2b", 0, 0, 0.5], ["Ni", "8g", 0, 0.5, 0.1257], ["Zn", "4e", 0, 0, 0.2526]]}}, "values": {"formation_energy_eV_per_atom": -0.269, "energy_above_hull_meV_per_atom": 0, "cohesive_energy_eV_per_atom": 4.35, "band_gap_eV": 0.0, "states_at_fermi_level_per_eV_per_atom": 0.34, "unenhanced_sommerfeld_coefficient_mJ_per_K2_per_mol_of_atoms": 0.79, "density_g_per_cm3": 9.08, "volume_Å3_per_atom": 11.82, "magnetic_order": "none", "dimensions_of_bonding": 3, "is_polar": false, "nearest_neighbours_Å": {"Ni–Zn": 2.5, "Nb–Ni": 2.55, "Ni–Ni": 2.55}, "neighbours": {"Nb": "12 Ni (8 at 2.55 and 4 at 2.59 Å) [cuboctahedron]", "Ni1": "8 Ni at 2.55 Å and 4 Nb at 2.59 Å [cuboctahedron]", "Ni2": "4 Zn (2 at 2.50 and 2 at 2.55 Å), 2 Nb at 2.55 Å and 6 Ni (2 at 2.55 and 4 at 2.59 Å) [cuboctahedron]", "Zn": "8 Ni (4 at 2.50 and 4 at 2.55 Å) and 4 Zn at 2.60 Å [cuboctahedron]"}, "shortest_distances_of_other_pairs_Å": {"Nb–Zn": 3.55, "Nb–Nb": 3.67}, "lowest_mixture_of_other_formulas": [{"formula": "NbNi3", "space_group": "Pmmn", "share_of_atoms": 0.5, "formation_energy_eV_per_atom": -0.281, "structure_is_from": "the Materials Project"}, {"formula": "NiZn", "space_group": "P4/mmm", "share_of_atoms": 0.5, "formation_energy_eV_per_atom": -0.254, "structure_is_from": "the Materials Project"}], "energy_above_that_mixture_meV_per_atom": -2}, "notes_on_the_results": {"notes": ["The relaxed crystal is itself among the listed phases, one from Alexandria.", "No lower state came from starting with parallel spins."]}, "run_times": {"relaxation_and_ground_state": ["The learned potential PET-OMat, first guess at the structure, which DFT may not use (8 atoms): 11 s on 4 vCPUs (Intel Xeon).", "r²SCAN single point, 5 runs (8 atoms): from 5 s to 9 s (both of those: 400 k-points, spin-polarised, light settings) on 4 vCPUs, summing to 33 s.", "r²SCAN relaxation, 2 runs (8 atoms): 19 s (400 k-points, 6 steps) and 28 s (1,125 k-points, 4 steps) on 4 vCPUs (Intel Xeon).", "r²SCAN single point with band energies (8 atoms, 512 k-points, bands at 223 k-points): 13 s on 4 vCPUs (Intel Xeon 6975P-C).", "Together these used 6.9 vCPU-minutes."]}}